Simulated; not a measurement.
{"fragment": "Cl", "formula": "Cl", "covered_by": "Cl*, 11 in the cell, or 9.5 a nm²", "face": "NiSi₂(111)", "about": "Part of a network of reactions for the thermal atomic layer deposition of NiSi2 on itself. The slab was cut from the crystal at rev-vdW-DF2's lattice (a = 5.437 Å), and is 10.9 Å thick, with its lowest 50% of atoms held and Si outermost. In rev-vdW-DF2 it had the lowest surface energy of 18 endings of 9 low-index faces that aren't polar, each in its smallest cell, at chemical potentials midway between those of the film's equilibria with its two neighbouring solids. In rev-vdW-DF2's tests of this slab with Cl, CO and an adatom, a finer k-mesh than the energies' moved an energy of adsorption by up to 0.02 eV (2.5%), a wider cell (where the site was the same) by 0.009 eV (1.1%), and more held layers by 0.01 eV (1.2%), where the percentages are of those energies' mean size.", "method": "Plane-wave PAW DFT in our DFT code. rev-vdW-DF2 made the structures and vibrations, from starts that learned potentials proposed, and r²SCAN+rVV10, optB88-vdW and RPBE are single points on those structures. optB88-vdW is close kin to rev-vdW-DF2, so their agreement shows little. RPBE has no dispersion, so it binds large fragments too weakly, to the slab and to each other. A star marks what is adsorbed. Energies are electronic, with no zero-point energy unless they say so. PET-MAD ran with D3 dispersion. The slab is Ni36Si72, with its lowest 54 atoms held, in a cell of 1.15 nm² by 27.5 Å, with a dipole correction. Its k-mesh is 2×2 shifted for structures and 3×3 shifted for energies, which are extrapolated from a Gaussian smearing of 0.2 eV. Each energy had a search for lower electronic states. rev-vdW-DF2's also tested for a magnet, and the other methods have spin only where it found one. In a bond or a structure the slab's atoms are marked (s) and the layer's (l), and z is from the slab's highest atom under the layer alone. Atoms count as bonded within 1.22 times the sum of their covalent radii plus 0.1 Å, and hollows of different stacking aren't told apart. Wavenumbers are with the slab held still, so by the reduced mass the stretch of a bond to one of its atoms is too low, by up to about half where that atom is much the lighter. The layer is held still too, so the stretch of a heavy atom's bond to one of its light atoms can be several times too low. The layer's copies are spectators, and whatever the equation names is added to them. Every structure has that same count, which stay whole on the slab but are arranged anew, and its energy is taken against the layer alone, as its own search arranged it, which needn't be the lowest way. What is added can squeeze the spectators into the rest of a small cell, which can cost more than on a wide face at this coverage. Only a metal atom that is added, bare or in a complex, may bond to spectators, and not if one of its ligands is their like. Any other bond to one counts as another species, and so as another step. Whether such a layer would form, or last at a process's temperature, isn't tested here.", "the_layer_alone_in_rev-vdW-DF2": {"copies_by_their_bonds": {"Cl to 1 Si": 9, "Cl to 1 Ni and 1 Si": 2}, "it_rebuilds_the_face": "It moves atoms of the slab by up to about 1.1 Å."}, "known_errors": ["Against 9 binding energies of H, O and small molecules on Ru, Rh and Ir, derived from measurements, the mean absolute error was 0.33 eV (29% of the mean size) in rev-vdW-DF2, 0.49 (43%) in r²SCAN+rVV10, 0.33 (29%) in optB88-vdW and 0.29 (25%) in RPBE. In rev-vdW-DF2, all of them were too strong. RPBE's error is mostly that of NH₃ and two alkanes, which it binds too weakly or not at all. In rev-vdW-DF2, 7 differences between them of over 0.2 eV (0.61 on average) were 25% off, and 100% had the right sign. So rev-vdW-DF2 missed our pass mark (0.2 eV and 25%, with differences under 50% off and 85% right in sign). Trends between faces are barely tested. No measured case had a halogen, a precursor or a large ligand, or was on Mo or a compound.", "That check is of clean faces. Among spectators only two values were checked, water's binding among O on Ru and CO's barrier to burning among O on Rh (with 0.44 of a layer, against the measured 0.5), and the mean absolute error was 0.18 eV (20% of the mean size) in rev-vdW-DF2, 0.33 (37%) in r²SCAN+rVV10, 0.18 (21%) in optB88-vdW and 0.27 (30%) in RPBE. These are too few for a pass.", "A lower arrangement may exist. A fragment that is no step's reactant has seldom had such a start.", "Of 161 random states and tops on covered faces, a search twice as long from another seed found one lower by over 0.1 eV for 29 (18%), by 1.12 eV at most, and only a higher one for 25. It found one for 1 of the 2 that had none.", "In 14 random cases with no spin in the narrower cells, VASP's r²SCAN+rVV10 gave the saddles' heights over their two ends within 0.008 eV of this program's on average (1.0% of their mean size), and 0.04 eV at worst."], "search": "The learned potential PET-MAD relaxed 121 starts, and then 64 changes to the lowest. Some were set aside, as one of the slab's atoms left its site (6 starts); a spectator rose out of contact with the slab (1 start). Another learned potential relaxed the lowest again. DFT relaxed 4 of the proposed structures.", "reaction": "Cl(g) → Cl*", "its_energy_eV": {"covered": {"rev-vdW-DF2": -2.5, "r²SCAN+rVV10": -2.45, "optB88-vdW": -2.51, "RPBE": -1.61, "range": "0.90 eV, 40% of their mean size (0.06 eV without RPBE)", "signs": "agree"}, "clean": {"rev-vdW-DF2": -3.57, "r²SCAN+rVV10": -3.67, "optB88-vdW": -3.57, "RPBE": -3.21}}, "rise_from_the_clean_face_eV": {"rev-vdW-DF2": 1.07, "r²SCAN+rVV10": 1.22, "optB88-vdW": 1.05, "RPBE": 1.61, "range": "0.56 eV, 45% of their mean size (0.17 eV without RPBE)", "signs": "agree"}, "in_rev-vdW-DF2": {"bonded": "Cl to 1 Ni and 1 Si", "bonded_on_the_clean_face": "Cl to 1 Si", "bonds_to_the_slab_Å": {"Cl1–Si(s)": [2.17], "Cl1–Ni(s)": [2.28]}, "bader_charge_e": -0.62, "work_function_eV": {"the_layer_alone": 5.68, "with_it": 5.64}, "wavenumbers_cm-1": "150 250 296", "to_the_nearest_spectators_Å": ["Cl1–Cl(l) 3.04", "Cl1–Cl(l) 3.15", "Cl1–Cl(l) 3.20"], "structure_Å": "Cl1 0.00 0.00 0.63; Ni(s) -0.90 0.39 -1.42; Si(s) 1.71 -1.19 0.01; Cl(l) 2.27 -1.49 1.99; Cl(l) -1.00 2.88 1.43; Cl(l) -3.06 -0.65 1.32"}, "notes_on_the_results": {"doubts": ["Cl*, with the layer, moves an atom of the slab by about 1.11 Å, so it doesn't simply lie on the face as that was cut."]}, "run_times": ["a search for a fragment's layers with the learned potential PET-MAD (126 atoms): 3,204 s on 16 vCPUs (AMD EPYC).", "anneals by molecular dynamics, and relaxations with a learned potential, and not DFT (119 atoms): 71 s on one shared H100.", "relaxations with a learned potential, and not DFT, 2 runs (119 to 120 atoms): 1 s each on one shared H100.", "rev-vdW-DF2 relaxation of a slab in our DFT code, 9 runs (119 to 120 atoms): 78 to 132 s each on 16 vCPUs (AMD EPYC).", "rev-vdW-DF2 single point on a slab in our DFT code, with a search for lower electronic states, 4 runs (119 to 120 atoms): 62 to 463 s each on 16 vCPUs (AMD EPYC, Intel Xeon).", "a search for a fragment's poses with the learned potential PET-MAD (109 atoms): 105 s on 16 vCPUs (AMD EPYC).", "a search for a fragment's poses among spectators with the learned potential PET-MAD (120 atoms): 627 s on 16 vCPUs (AMD EPYC).", "r²SCAN+rVV10 single point on a slab in our DFT code, with a search for lower electronic states, 2 runs (119 to 120 atoms): 201 to 275 s each on 16 vCPUs (AMD EPYC).", "optB88-vdW single point on a slab in our DFT code, with a search for lower electronic states, 2 runs (119 to 120 atoms): 59 to 90 s each on 16 vCPUs (AMD EPYC).", "RPBE single point on a slab in our DFT code, with a search for lower electronic states, 2 runs (119 to 120 atoms): 66 to 111 s each on 16 vCPUs (AMD EPYC, Intel Xeon).", "rev-vdW-DF2 force constants of an adsorbate by finite differences in our DFT code (120 atoms): 124 s on 16 vCPUs (AMD EPYC)."]}